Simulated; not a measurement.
{"material": "amorphous SiO₂/largely crystalline HfO₂ with an oxide layer of 50% Lu and 50% Sc", "family": "dipole layers between amorphous silica and largely crystalline hafnia", "design": {"dopant": "Sc", "codopant": "Lu", "share": 50}, "added_cations_1e14_per_cm2": {"Lu": 3.63, "Sc": 3.63}, "method": "Learned potentials made this structure. NEP89 quenched the two films, and PET-MAD relaxed them, and then, with every mass set to 25 u, melted the middle of the stack at 5000 K, held it at 3200 K for 4.5 ps, cooled it to 1400 K in 9 ps and then to 100 K, and relaxed it. r²SCAN at 500 eV (PAW, Γ point, dipole correction) then relaxed it for up to 12 steps, towards 0.12 eV/Å. Atoms tagged 0 stayed where the potentials put them, and those tagged 2 moved as one body. The undoped stacks' and crystalline oxides' values were calculated beforehand in the DFT code, with the same PAW files. A threshold shift is the vacuum step of a blank, which is the same stack with a layer of HfO₂, less this stack's.", "check_against_measurements": "This method missed its check: for six elements, differences between mean shifts were 0.32 V off, where 0.25 was allowed and predicting no change gives 0.44. That supports a large change's direction, and not its size. The other quantities are unchecked. No measured shift was compared for Lu. Measured with Sc alone, in other stacks: −0.05 V for a whole film of its oxide, with fixed charge taken out (Adachi et al., ECS Transactions 11(4), 157, 2007).", "limits": "There is no silicon channel, gate metal or fixed charge, and the layer was put at the interface by hand. The potentials have no explicit long-range electrostatics. PET-MAD's energies favour large dipoles more than r²SCAN's do, so it probably exaggerates differences between layers. The slab's free faces can set its gap. The melt's height is fixed by an assumed volume for each oxide, which the added thickness mostly repeats.", "note": "This is one small glass. Its step scatters from glass to glass by 0.6 to 1.2 V, depending on the layer, so only the mean of many is a prediction. A state's shares are as the DFT code divides it among the atoms, and another division would give other shares.", "zero_of_the_shifts": "The blank only adds HfO₂ to HfO₂, which should shift nothing, yet its vacuum step lies 0.26 ± 0.05 V from that of the stack with no layer, for an unknown cause. So the zero of these shifts is unsure by about that much, and those from the blank were mostly more negative than the measured ones. This layer's mean shift is negative from the blank and positive from the stack with no layer, so the calculation doesn't show which way it moves a threshold.", "threshold_shift_of_all_cells_V": {"mean": -0.151, "standard_error": 0.079, "cells": 128, "mean_from_the_stack_with_no_layer": 0.113}, "r2SCAN": {"vacuum_step_hafnia_less_silica_eV": -2.478, "slab_gap_eV": 3.833, "highest_filled_state_shares": {"Si": 0.03, "O": 0.94, "Hf": 0.0, "Sc": 0.0, "Lu": 0.03}, "lowest_empty_state_shares": {"Si": 0.0, "O": 0.4, "Hf": 0.6, "Sc": 0.0, "Lu": 0.0}, "threshold_shift_V": 0.934, "largest_force_left_eV_per_angstrom": 0.076, "dopants": {"Lu": {"effective_coordination_number": 5.33, "oxygen_bond_angstrom": 2.212, "share_of_its_oxygens_on_Si": 0.19, "share_of_its_oxygens_on_Hf": 0.81}, "Sc": {"effective_coordination_number": 4.25, "oxygen_bond_angstrom": 2.031, "share_of_its_oxygens_on_Si": 0.31, "share_of_its_oxygens_on_Hf": 0.81}}, "Si_O_Si_bridges": 43, "oxygens_on_one_Si": 10, "O_O_bonds": 0}, "structure_from_the_learned_potentials": {"cell_angstrom": [10.5, 10.5, 29.0], "elements": "Si O Si Si Si O O O O Si O O Si O O O O O Si O O Si O O Si Si O Si O Si O O O O Si O O Si O Si O O O Si Si O Si Si Si O Si O O O Si O O O O O O O O Si O O O O O Si O O Hf O Hf O O O O O O Hf O O O Hf Hf O Hf O O Hf Hf Hf O O Hf O Hf O O Hf Hf Hf O Hf O O O Hf O O Hf Hf Hf O O O O O O Hf O O Hf O O O O O O O O O O Hf O O Hf Hf O O O O Sc O Sc O Lu O O Lu O Lu Sc O O O O O O O Lu Sc", "tags": "00001001110001000001110011011001110110111000011011000011100110111100100022121212221221212222211121112112212222112212212112211122222111111211111111111111111111111111", "positions_angstrom": [[8.664, 9.329, 6.311], [10.185, 8.838, 6.25], [7.684, 6.596, 6.164], [7.259, 2.282, 8.59], [8.965, 8.458, 11.264], [2.057, 10.131, 6.232], [5.978, 1.662, 7.796], [2.711, 5.011, 10.688], [3.971, 6.623, 12.308], [2.838, 2.425, 9.111], [9.453, 3.037, 5.317], [3.985, 9.291, 7.707], [4.941, 5.082, 6.337], [10.201, 0.264, 9.511], [10.035, 4.465, 7.566], [1.264, 8.725, 8.296], [8.048, 9.364, 7.831], [1.68, 3.224, 8.363], [7.469, 8.053, 8.63], [5.657, 9.492, 12.88], [3.628, 7.284, 9.633], [2.268, 0.864, 11.513], [6.226, 5.941, 5.821], [8.746, 0.332, 5.7], [5.331, 4.342, 9.22], [3.879, 6.136, 10.78], [8.416, 2.32, 7.474], [9.082, 0.825, 10.599], [4.26, 3.136, 9.31], [5.539, 1.998, 6.25], [4.389, 0.881, 5.98], [0.204, 6.853, 14.847], [8.718, 10.05, 11.531], [7.777, 1.37, 9.816], [3.386, 0.126, 7.021], [0.89, 3.829, 12.332], [0.298, 4.91, 9.958], [2.026, 5.938, 6.184], [3.185, 8.959, 12.802], [4.334, 9.72, 11.938], [6.826, 3.737, 9.125], [6.88, 1.986, 5.328], [7.811, 8.13, 5.563], [4.512, 8.522, 9.008], [0.859, 4.606, 8.48], [9.62, 2.026, 11.556], [0.189, 2.437, 12.71], [1.22, 8.806, 6.674], [1.199, 5.048, 11.301], [5.266, 5.339, 10.474], [9.922, 4.499, 5.937], [8.8, 5.603, 5.542], [1.813, 5.718, 7.785], [5.887, 7.891, 8.49], [1.212, 10.341, 16.364], [1.251, 1.179, 12.742], [8.85, 7.633, 12.625], [4.932, 5.23, 7.941], [3.539, 5.602, 5.719], [1.901, 10.035, 10.627], [2.18, 2.134, 10.545], [0.9, 5.006, 5.421], [4.725, 9.414, 10.375], [0.712, 9.463, 9.668], [7.858, 7.98, 10.176], [10.41, 8.339, 10.513], [4.967, 3.49, 6.026], [1.839, 7.519, 5.931], [6.64, 6.354, 14.065], [8.409, 1.913, 5.903], [7.998, 6.759, 7.778], [3.024, 1.074, 8.265], [6.327, 5.253, 22.157], [7.439, 3.503, 21.867], [4.735, 10.457, 19.566], [10.16, 0.0, 21.669], [0.856, 1.787, 20.027], [7.77, 1.754, 23.681], [6.017, 8.696, 19.981], [4.961, 1.75, 23.633], [10.159, 3.496, 21.665], [3.663, 0.0, 23.256], [3.604, 5.172, 19.846], [2.191, 10.499, 21.864], [7.441, 0.005, 21.867], [8.519, 6.677, 14.35], [1.076, 1.75, 22.146], [6.125, 5.4, 19.866], [1.077, 8.75, 22.149], [2.519, 8.751, 23.678], [2.518, 1.753, 23.672], [8.915, 3.5, 23.254], [1.077, 5.249, 22.147], [7.42, 1.56, 18.065], [6.154, 1.734, 20.044], [8.877, 1.993, 19.47], [6.328, 8.754, 22.155], [5.728, 7.186, 17.646], [9.899, 6.769, 19.552], [8.914, 2.37, 16.745], [4.911, 0.003, 21.673], [4.814, 7.017, 19.604], [10.234, 3.455, 19.517], [8.914, 0.002, 23.256], [7.772, 5.251, 23.683], [2.04, 8.649, 18.628], [10.213, 1.751, 23.625], [4.962, 5.252, 23.631], [2.189, 7.0, 21.865], [6.325, 1.753, 22.156], [7.468, 0.312, 16.178], [0.476, 8.745, 20.007], [3.664, 6.999, 23.257], [3.661, 3.5, 23.256], [10.069, 0.226, 19.589], [10.158, 6.999, 21.665], [4.961, 8.75, 23.628], [3.404, 8.713, 20.044], [2.518, 5.25, 23.677], [8.905, 5.0, 19.269], [1.923, 1.192, 16.02], [8.917, 7.001, 23.257], [7.771, 8.757, 23.682], [0.762, 6.977, 18.048], [4.896, 3.458, 19.453], [3.785, 1.728, 19.157], [4.91, 7.001, 21.672], [10.213, 5.248, 23.622], [4.91, 3.5, 21.673], [2.19, 3.502, 21.86], [10.213, 8.746, 23.625], [8.388, 8.076, 15.691], [8.513, 10.207, 18.542], [3.618, 9.771, 17.772], [3.653, 7.027, 14.969], [4.15, 8.116, 16.498], [8.546, 7.39, 18.28], [7.439, 7.004, 21.872], [6.139, 0.257, 14.558], [2.288, 5.172, 18.366], [8.643, 5.223, 15.989], [0.687, 3.942, 17.723], [0.853, 10.287, 18.008], [6.388, 3.39, 18.001], [9.983, 3.793, 16.013], [3.821, 0.766, 11.972], [9.007, 1.032, 15.092], [10.332, 10.001, 15.603], [2.017, 7.387, 13.54], [1.909, 8.807, 16.288], [1.011, 6.374, 12.127], [7.327, 5.448, 17.86], [10.114, 2.654, 14.237], [3.698, 1.764, 16.927], [5.19, 7.516, 13.643], [3.598, 3.848, 17.659], [5.627, 8.91, 15.495], [5.911, 0.195, 17.998], [7.682, 1.073, 13.734], [3.248, 6.997, 18.052], [4.922, 1.52, 15.302], [0.9, 5.224, 20.011], [7.209, 8.933, 17.366], [10.301, 7.929, 16.346]]}, "structure_after_r2SCAN": {"cell_angstrom": [10.5, 10.5, 29.0], "elements": "Si O Si Si Si O O O O Si O O Si O O O O O Si O O Si O O Si Si O Si O Si O O O O Si O O Si O Si O O O Si Si O Si Si Si O Si O O O Si O O O O O O O O Si O O O O O Si O O Hf O Hf O O O O O O Hf O O O Hf Hf O Hf O O Hf Hf Hf O O Hf O Hf O O Hf Hf Hf O Hf O O O Hf O O Hf Hf Hf O O O O O O Hf O O Hf O O O O O O O O O O Hf O O Hf Hf O O O O Sc O Sc O Lu O O Lu O Lu Sc O O O O O O O Lu Sc", "tags": "00001001110001000001110011011001110110111000011011000011100110111100100022121212221221212222211121112112212222112212212112211122222111111211111111111111111111111111", "positions_angstrom": [[8.664, 9.329, 6.311], [10.185, 8.838, 6.25], [7.684, 6.596, 6.164], [7.259, 2.282, 8.59], [8.997, 8.48, 11.226], [2.057, 10.131, 6.232], [5.978, 1.662, 7.796], [2.739, 5.02, 10.659], [4.007, 6.628, 12.282], [2.85, 2.432, 9.097], [9.453, 3.037, 5.317], [3.985, 9.291, 7.707], [4.941, 5.082, 6.337], [10.247, 0.283, 9.482], [10.035, 4.465, 7.566], [1.264, 8.725, 8.296], [8.048, 9.364, 7.831], [1.68, 3.224, 8.363], [7.469, 8.053, 8.63], [5.794, 9.498, 12.777], [3.626, 7.298, 9.637], [2.329, 0.856, 11.483], [6.226, 5.941, 5.821], [8.746, 0.332, 5.7], [5.342, 4.342, 9.21], [3.904, 6.138, 10.755], [8.416, 2.32, 7.474], [9.128, 0.846, 10.562], [4.273, 3.137, 9.306], [5.539, 1.998, 6.25], [4.389, 0.881, 5.98], [0.336, 6.771, 14.806], [8.778, 10.071, 11.5], [7.799, 1.382, 9.817], [3.386, 0.126, 7.021], [0.968, 3.867, 12.302], [0.306, 4.934, 9.956], [2.026, 5.938, 6.184], [3.323, 8.996, 12.834], [4.426, 9.752, 11.909], [6.835, 3.738, 9.124], [6.88, 1.986, 5.328], [7.811, 8.13, 5.563], [4.512, 8.522, 9.008], [0.859, 4.606, 8.48], [9.703, 2.056, 11.491], [0.284, 2.461, 12.63], [1.22, 8.806, 6.674], [1.235, 5.091, 11.271], [5.291, 5.347, 10.462], [9.922, 4.499, 5.937], [8.8, 5.603, 5.542], [1.813, 5.718, 7.785], [5.887, 7.891, 8.49], [1.388, 10.317, 16.209], [1.32, 1.19, 12.716], [8.921, 7.658, 12.589], [4.932, 5.23, 7.941], [3.539, 5.602, 5.719], [1.935, 10.016, 10.627], [2.204, 2.128, 10.533], [0.9, 5.006, 5.421], [4.758, 9.43, 10.347], [0.737, 9.473, 9.653], [7.855, 7.992, 10.181], [10.423, 8.342, 10.467], [4.967, 3.49, 6.026], [1.839, 7.519, 5.931], [6.765, 6.346, 13.999], [8.409, 1.913, 5.903], [7.998, 6.759, 7.778], [3.024, 1.074, 8.265], [6.548, 5.256, 22.009], [7.66, 3.506, 21.719], [4.931, 10.458, 19.431], [10.381, 0.004, 21.521], [1.062, 1.783, 19.875], [7.99, 1.757, 23.533], [6.225, 8.699, 19.827], [5.182, 1.754, 23.485], [10.38, 3.499, 21.517], [3.884, 0.003, 23.108], [3.808, 5.164, 19.705], [2.412, 10.503, 21.716], [7.661, 0.008, 21.72], [8.648, 6.628, 14.263], [1.296, 1.753, 21.998], [6.332, 5.405, 19.742], [1.298, 8.753, 22.001], [2.74, 8.754, 23.531], [2.739, 1.756, 23.524], [9.136, 3.504, 23.106], [1.298, 5.252, 21.999], [7.624, 1.557, 17.925], [6.364, 1.732, 19.905], [9.09, 1.997, 19.325], [6.549, 8.758, 22.007], [5.921, 7.185, 17.523], [10.108, 6.759, 19.411], [9.112, 2.354, 16.639], [5.132, 0.006, 21.525], [5.014, 7.013, 19.464], [10.444, 3.453, 19.365], [9.135, 0.006, 23.108], [7.992, 5.255, 23.535], [2.229, 8.654, 18.496], [10.434, 1.754, 23.478], [5.182, 5.255, 23.484], [2.41, 7.003, 21.717], [6.546, 1.757, 22.008], [7.664, 0.292, 16.054], [0.686, 8.747, 19.874], [3.884, 7.003, 23.109], [3.882, 3.503, 23.108], [10.262, 0.232, 19.444], [10.379, 7.002, 21.517], [5.182, 8.753, 23.481], [3.601, 8.708, 19.91], [2.739, 5.253, 23.53], [9.115, 4.996, 19.124], [2.114, 1.17, 15.898], [9.138, 7.004, 23.109], [7.992, 8.76, 23.535], [0.959, 6.976, 17.916], [5.096, 3.448, 19.31], [3.976, 1.725, 19.066], [5.131, 7.004, 21.524], [10.434, 5.252, 23.474], [5.131, 3.504, 21.526], [2.411, 3.505, 21.713], [10.434, 8.749, 23.477], [8.538, 8.044, 15.585], [8.664, 10.212, 18.46], [3.786, 9.805, 17.647], [3.826, 6.995, 14.905], [4.328, 8.126, 16.378], [8.763, 7.4, 18.15], [7.66, 7.007, 21.724], [6.326, 0.249, 14.436], [2.501, 5.163, 18.219], [8.768, 5.186, 15.897], [0.877, 3.958, 17.579], [1.003, 10.257, 17.846], [6.58, 3.388, 17.87], [10.152, 3.801, 15.893], [3.887, 0.784, 11.932], [9.182, 1.025, 14.968], [10.508, 9.973, 15.453], [2.161, 7.382, 13.504], [2.101, 8.792, 16.143], [1.064, 6.422, 12.094], [7.512, 5.445, 17.731], [10.224, 2.675, 14.159], [3.916, 1.695, 16.808], [5.335, 7.508, 13.543], [3.786, 3.809, 17.538], [5.798, 8.901, 15.372], [6.067, 0.226, 17.84], [7.848, 1.095, 13.623], [3.442, 7.002, 17.937], [5.098, 1.505, 15.15], [1.119, 5.217, 19.867], [7.382, 8.93, 17.264], [10.438, 7.912, 16.254]]}, "run_times": ["melt and quench of 2 cells with the learned potential PET-MAD, 64 runs (164 atoms): 2,068 to 5,318 s each on 4 vCPUs (AMD EPYC, Intel Xeon).", "r²SCAN relaxation, 128 runs (164 atoms): 130 to 958 s each on 16 vCPUs (AMD EPYC, Intel Xeon).", "HSE06 single point, 4 runs (164 atoms): 495 to 709 s each on 16 vCPUs (AMD EPYC)."]}